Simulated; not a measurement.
{"formula": "BiOCl", "space_group": "P4/nmm", "property": "the optical frequencies, with the atoms that move in each", "method": {"name": "lattice dynamics at Γ, starting from the crystal as relaxed in r²SCAN+rVV10", "program": "our DFT code", "run_in": "r²SCAN+rVV10", "as_run": ["Our DFT code calculated the vibrations at Γ from displacements in r²SCAN+rVV10, for the relaxed crystal."], "in_general": "The harmonic frequencies at the zone centre of the primitive cell are calculated in the ground state's own method and magnetic order, for a metal or an insulator. They leave out the longitudinal shift, anharmonicity and the rest of the zone, so they can't show that a crystal is stable. Against 15 or more crystals' measurements, r²SCAN's and HSE06's highest frequency was typically 2 or 3% off, more if soft. Our DFT code gives the force constants, or VASP the forces on displaced atoms, from which our own scripts take them. The scripts impose the crystal's symmetry and the acoustic sum rule, and find the modes."}, "notes": ["Our DFT code calculated the vibrations at Γ from displacements in r²SCAN+rVV10, for the relaxed crystal."], "structure": {"origin_choice": 2, "cell": {"a": 3.887, "c": 7.377}, "sites": [["Bi", "2c", 0.25, 0.25, 0.17], ["O", "2a", 0.75, 0.25, 0], ["Cl", "2c", 0.25, 0.25, 0.6492]], "relaxed_in": "r²SCAN+rVV10", "starting_structure": "a measured one from the Crystallography Open Database"}, "values": {"lowest_optical_vibration_at_Γ_in_cm⁻¹": 70, "highest_vibration_at_Γ_without_the_longitudinal_shift_in_cm⁻¹": 487}, "notes_on_the_results": {"notes": ["Optical vibrations at Γ in cm⁻¹, each with the element that has the largest share of its kinetic energy: 70 (×2, 100% Bi), 88 (×2, 79% Cl), 135 (84% Cl), 149 (78% Bi), 151 (×2, 100% Cl), 203 (78% Cl), 291 (×2, 90% O), 404 (100% O), 452 (×2, 100% O), 487 (93% O). In a polar crystal these are the transverse frequencies.", "Each element's frequency in cm⁻¹, if one of its atoms moved in every primitive cell, all in step, with the other atoms held, as a root mean square over sites and directions: Bi 96, O 397 and Cl 147. That leaves out the forces between an atom and its own copies, the nearest 3.9 Å away, so an atom that moved alone could be far faster. The root mean square of all the frequencies at Γ, with the three acoustic ones as zero, is 251 cm⁻¹."]}, "run_times": {"this_calculation": ["Our DFT code, r²SCAN+rVV10 finite-difference Γ-point phonons with their ground state (6 atoms, 72 k-points): 63 s on 4 vCPUs (AMD EPYC)."]}}